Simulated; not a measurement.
{"formula": "Ra2MoF8", "space_group": "C2/m", "property": "magnetic ground state among collinear orders", "method": {"name": "r²SCAN+U (U = 2.7 eV on Mo)", "program": "dft", "known_error": "On oxides and halides with a U in our tests, it told rightly whether a magnet has a net moment or is an antiferromagnet in 158 of 184, missed measured ordered moments by 0.3 μB on average, and gave an order to 10 of 11 that really have none."}, "notes": ["The moments are spins alone, and a site's is that within a sphere whose radius is about 0.4 of its atom's shortest bond. That holds only a third to three quarters of a 4d or 5d ion's spin.", "The values with spin–orbit coupling rest on a further run, with no atom moved and the spins started along c. All the others leave it out.", "Nearly all the compounds of Ra from which the hull is built are copies of like elements' compounds, so a missing competing phase is likelier than usual.", "The gap in r²SCAN+U may be too narrow, but a U on Mo or W can also open a gap in a crystal that is really a metal."], "caution": "Some of these results are doubtful; see the notes after them.", "structure": {"cell": {"a": 11.029, "b": 8.152, "c": 5.082, "beta": 109.08}, "sites": [["Ra", "4i", 0.335, 0, 0.642], ["Mo", "2a", 0, 0, 0], ["F", "4i", 0.1071, 0, 0.7679], ["F", "4i", 0.4113, 0, 0.1946], ["F", "8j", 0.1188, 0.165, 0.2424]], "relaxed_in": "r²SCAN+U (U = 2.7 eV on Mo)", "starting_structure": "a guess, made by putting other elements into another crystal's structure, with its cell estimated from like compounds, by learned potentials and a fit to DFT's volumes"}, "values": {"magnetic_order": "ferromagnetic", "kind_of_order_is_decided_in_this_method": false, "net_moment_μB_per_formula_unit": 2.0, "magnetisation_T": 0.11, "site_moments_μB": {"Mo": 1.08}, "with_spin_orbit": {"sizes_of_spin_moments_μB": {"Mo": 1.08}, "net_spin_moment_μB_per_formula_unit": 2.0}, "without_it_on_the_same_k_points": {"sizes_of_spin_moments_μB": {"Mo": 1.08}, "net_spin_moment_μB_per_formula_unit": 2.0}, "list_of_orders": [{"order": "spins opposed in all of the Mo–Mo pairs at 5.08 Å and all at 6.86 Å", "energy_meV_per_magnetic_atom": -0.2}, {"order": "spins opposed in all of the Mo–Mo pairs at 5.08 Å and half at 6.86 Å", "energy_meV_per_magnetic_atom": -0.2}, {"order": "spins opposed in all of the Mo–Mo pairs at 5.08 Å and none at 6.86 Å", "energy_meV_per_magnetic_atom": -0.2}, {"order": "spins opposed in none of the Mo–Mo pairs at 5.08 Å and half at 6.86 Å", "energy_meV_per_magnetic_atom": 0.0}, {"order": "parallel spins", "energy_meV_per_magnetic_atom": 0}]}, "ground_state": {"method": "r²SCAN+U", "program": "dft", "energy_above_hull_meV_per_atom": 40}, "notes_on_the_results": {"notes": ["By their coarse meshes of k-points, the list's energies can be several meV off.", "The lowest orders that were compared lie within 1 meV per magnetic atom of each other, so in this method the crystal would order only below about 10 K, if at all, unless other pairs of spins couple more strongly.", "Started from a learned potential's guess instead, DFT relaxes the crystal into another form, with space group P-1 and 16.66 Å³ per atom, which is 31 meV per atom lower, and which the energy above the hull doesn't count. That form is ferromagnetic, with moments of up to 1.08 μB within atomic spheres.", "The magnetic order is undecided, since the lowest states are too close to rank with confidence. One of them has opposed spins and no net moment, and the values are for another.", "No state is clearly lower than this one, of those found from seven collinear starts. The list's distances and energies, per Mo, are from rougher runs with fewer k-points, on the structure relaxed from parallel spins. With the full k-points, and relaxed only where that promised a gain, the best other state lies 0.2 meV per Mo lower. That is so slight that parallel spins are shown by convention. The gap depends on the order: in r²SCAN+U and on the same k-points, another state, with opposed spins and no net moment, has a gap that is 0.06 eV wider. The list leaves out further states, from 0.0 up.", "The electrons with a U may settle in several states, and this is the lowest that a search found in this cell."]}}